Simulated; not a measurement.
{"formula": "Bi2Fe2Al2O9", "space_group": "Pbam", "property": "effective masses", "method": {"name": "r²SCAN+U without spin–orbit coupling or phonons, as the bare bands' conductivity masses, averaged over each edge's carriers at 300 K", "program": "The DFT code and BoltzTraP2 26.3.1"}, "notes": ["A carrier's mass is the harmonic mean over directions.", "The distance to the next band is the least at one k-point, among the states within 0.1 eV of the edge.", "Spin–orbit coupling on its heavy atoms can change the masses markedly.", "The moments are held in their order, which a real crystal may have lost at 300 K. Another order, even of nearly the same energy, can halve or double a heavy mass.", "These masses can depend strongly on the U, and with the same U two codes differed by a quarter in one of our tests. Real carriers in such a crystal may hop as small polarons, which are left out.", "Coordinates of k are in the reciprocal axes of the conventional cell.", "The remaining notes are on the crystal's structure and ground state.", "In our tests on oxides, the gap in r²SCAN with a U missed measured ones by 0.5 eV on average, and was about as often too wide as too narrow.", "r²SCAN+U can choose the wrong magnetic order, or give one to a crystal that really has none."], "caution": "Some of these results are doubtful; see the notes after them.", "structure": {"cell": {"a": 7.925, "b": 8.326, "c": 5.906}, "sites": [["Bi", "4g", 0.1827, 0.3218, 0], ["Fe", "4e", 0, 0, 0.2641], ["Al", "4h", 0.1428, 0.6579, 0.5], ["O", "2d", 0, 0.5, 0.5], ["O", "4g", 0.1519, 0.0614, 0], ["O", "4h", 0.146, 0.0901, 0.5], ["O", "8i", 0.1252, 0.7828, 0.2521]], "relaxed_in": "r²SCAN+U (U = 2.5 eV on Fe)", "starting_structure": "a calculated one from the Materials Project"}, "values": {"electron_mass_mₑ": 36, "electron_masses_by_direction_mₑ": {"along c": 34, "along b": 36, "along a": 38}, "electron_density_of_states_mass_mₑ": 26, "effective_density_of_conduction_states_at_300_K_per_cm3": 3.3e+21, "conduction_bottom_at": "zone-boundary point k = (0, 0.5, 0.5)", "distance_to_the_next_conduction_band_of_its_spin_eV": 0.0, "hole_mass_mₑ": 3.2, "hole_masses_by_direction_mₑ": {"along c": 1.4, "along a": 7.0, "along b": 24}, "hole_density_of_states_mass_mₑ": 5.3, "effective_density_of_valence_states_at_300_K_per_cm3": 3e+20, "valence_top_at": "Γ", "distance_to_the_next_valence_band_of_its_spin_eV": 0.0}, "ground_state": {"method": "r²SCAN+U", "program": "dft", "energy_above_hull_meV_per_atom": 19, "magnetic_order": "antiferromagnetic"}, "notes_on_the_results": {"notes": ["Two bands of one spin meet at the conduction bottom, to within 5 meV.", "The remaining notes are on the crystal's structure and ground state.", "In rougher runs, whose k-points may differ, another magnetic order lies only 0.3 meV per Fe above the one that is given, and has a gap in r²SCAN+U that is about 0.5 eV narrower."], "on_the_method": {"known_error": "We have no test on magnets or on bands as narrow as its electrons' and holes', whose masses depend strongly on the functional and the U, and whose real carriers often hop as small polarons."}}, "run_times": {"this_property": ["r²SCAN+U single point with band energies, 6 runs (30 atoms, 120 k-points, spin-polarised): from 32 s (bands at 1 k-point) to 4.7 min (bands at 320 k-points) on 16 vCPUs (AMD EPYC), summing to 16 min.", "BoltzTraP2, band interpolation and Boltzmann transport (30 atoms, 22 bands, 419 irreducible k-points): 9 s on 4 vCPUs (Intel Xeon).", "Together these used 4.4 vCPU-hours."]}}